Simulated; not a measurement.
{"defect": "Cu in place of Ga", "passivant": "H", "place": "2.8 Å into the amorphous InGaZnO₄ from interface 1, amorphous InGaZnO₄ under amorphous SiO₂", "stack": "amorphous SiO₂ on amorphous InGaZnO₄", "series": ["H beside an impurity on one Ga site of amorphous InGaZnO₄ (at Ga14) in a stack of amorphous SiO₂ on amorphous InGaZnO₄, by the impurity"], "model": "The clean cell has 245 atoms and is 11.0 × 11.0 Å in the plane. It repeats 14 Å of amorphous InGaZnO₄ and 12 Å of amorphous SiO₂, with no vacuum. The periodic stack has 14 Å of amorphous InGaZnO₄ and 12 Å of amorphous SiO₂, with two abrupt interfaces and no hydrogen. Both glasses were melted and quenched together, with walls to keep their cations from mixing, on the learned potential NEP89, and then annealed on the learned potential PET-MAD, while a restraint kept the layers from polarising along the normal. This one was chosen from 8 that r²SCAN relaxed, by their energies, gaps, built-in fields and odd coordinations. r²SCAN aged it by keeping whichever of 644 local disturbances lowered it, and relaxed its atoms and its period at a fixed area. The disorder of so small a cell leaves a built-in field of about 0.6 V/nm in the amorphous SiO₂, in r²SCAN. It is one model of many possible local structures.", "method": "Plane-wave PAW DFT in our DFT code, with waves that fade out about a cutoff of 510 eV and end at 561, the one k-point (¼, ¼, ¼) and 0.01 eV of Gaussian smearing. The meta-GGA r²SCAN and the screened hybrid HSE06 each relaxed all the atoms, at a fixed lattice. The learned potential PET-MAD, which knows no charge, relaxed 50 starts of the bare defect and 84 with the passivant, and proposed their forms. Rough neutral single points, and then the relaxed states' orbitals, suggested which charges could be stable with the Fermi level between about -0.3 and 2.9 eV on HSE06's scale below. No charge past ±4 was tried, nor past ±2 in a cell that differs from the clean one only by an O atom or an added H. r²SCAN relaxed the likeliest forms, and any that were built by rule, with the charge +4, +3, +2, +1, 0, −1 or −2 when bare and +4, +3, +2, +1, 0, −1, −2 or −3 with the passivant. In each charge that the bare defect or the passivated one held, it also relaxed any new form among the lowest two that another learned potential found from those forms and 32 or more distortions. For the bare and the passivated defect that search had two rounds, whose starts and forms are counted together, repeats included. The second had more and other distortions, and handed up to twice as many forms to r²SCAN. In the end each charge's Gaussian was moved across the layers from the defect's centre, by its fitted dipole over that charge and by 4 Å at most. The dipole was fitted again there, and that correction is the one used unless it gave a lower energy. The forms were then ranked again. HSE06 relaxed the lowest of them, and further starts. Each charge's lowest state was then solved again with a free spin and a search for lower electronic states. A charge counts only if it stays at the defect, and its periodic images are removed by this study's own solution of Komsa and Pasquarello's model for layered dielectrics. The single points are only of the charges that HSE06 holds. So small a cell can't show a shallow level. A layer's band edges are calculated apart, in the same functional on a k-mesh, and lined up by the potential at its inner atoms. They are the bulk material's, and lack a thin layer's confinement, though a monolayer's are those of the lone sheet. A crystal's have r²SCAN's shift from spin–orbit coupling, which nothing else has, and a glass's lie in the tails of its bands. No energy has vibrations or temperature.", "known_errors": "Against 10 measured activation energies of H₂'s reaction with dangling bonds and of the H's loss, with zero-point terms, HSE06 was 0.35 eV off on average (16% of their size). That missed our marks, but beat predicting no change between like cases. The others' mean misses were: HISS 0.36 eV (17%), r²SCAN 0.39 eV (18%). At the Si and Ge of a channel, its barriers counted from H₂ in the gas were on average 0.33 eV too low (21%), and its energies to free an H atom 0.48 eV too high (18%). Some of the measured barriers count from H₂ dissolved in the oxide, which could move that first error by 0.1 eV (6%) either way. Those are all in Si, SiGe, SiC or SiO₂, and no other material's, passivant's or step's energy was checked. r²SCAN's anharmonic X–H stretches were on average 2.6% from 12 measured ones, some of them on free surfaces. That failed our check, as it did no better between like cases than predicting no change. Against 10 measured levels of dangling bonds at Si and SiC under SiO₂, HSE06 was 0.58 eV off on average (28% of the gap). That failed our check, as it did no better between like cases than predicting no change. On Si its +1/0 levels were on average 0.31 eV too low (28%), and its 0/−1 levels 0.13 eV too high (12%). On SiC those of a C adatom over a second-layer C, which may not be the measured centre, were 2.01 eV too high (62%). Against 46 measured levels of main-group defects in bulk crystals, placed in the middle of such stacks' channels, HSE06 gave a value for 43, and was 0.13 eV off on average (7% of the gap). That missed our marks, but beat predicting no change between like cases. Against 24 measured levels of transition metals placed likewise, HSE06 was 0.18 eV off on average (13% of the gap). That passed our check. Against 9 measured levels in insulators, which are less surely assigned, HSE06 gave a value for 7, and was 0.54 eV off on average (8% of the insulator's calculated gap), mostly too low. That missed our marks, but beat predicting no change between like cases. Against 36 measured valence offsets at insulators, HSE06 was 0.73 eV off on average (36% of their size), mostly too low. That missed our marks, but beat predicting no change between like cases. HSE06's isotropic hyperfine couplings were a median of 22% from 9 measured ones. That missed our marks, but beat predicting no change between like cases. This stack's HSE06 barrier for holes from amorphous InGaZnO₄ into amorphous SiO₂, as a mean over its interfaces, is 0.81 eV (51%) under one laboratory's measurement. A 4×4 k-mesh moved r²SCAN's formation energies of seven defects by up to 0.03 eV (about 1%) in a stack on Si that is 12 Å wide, and a Si vacancy's by 0.18 eV (about 5%) in one of 11 Å. The search for forms had one round unless the method says two, and it can miss a lower one, above all in a glass. After one round, a harder search put some charge over 0.1 eV lower in r²SCAN in 18 of 70 random defects, by 0.55 eV on average (19% of those formation energies) and up to 1.3. After two, a third round did so in 8 of 50 others, by 0.47 eV on average (23% of those formation energies) and up to 1.0. A state with fewer than two unpaired electrons had our DFT code's light search for lower electronic states, and its standard one lowered none of 180 such states. In 139 defects, VASP's r²SCAN levels on the same structures differed by 0.02 eV on average (0.8% of the first layer's HSE06 gap). In 73 cases drawn at random, a wider search from another seed found a passivated form over 0.1 eV lower in r²SCAN for 21, by up to 3.44 eV (74% of its binding energy). In 69 cases, VASP's r²SCAN binding energy on the same structures differed by 0.03 eV on average (0.5%).", "notes": ["The lone interstitial: In HSE06's charge +1 it brings the new bonds Zn45–O140 and O225–H246.", "At a level outside the gap of amorphous InGaZnO₄, one of the two charges would in time give its carrier to those bands. It stays at the defect here, since this thin cell's gap is wider or its own atoms hold it.", "Bare: In HSE06 these atoms have left their sites in the clean stack, by up to 4.1 Å: in charge −1 and −2, In25 and Zn53. The energies and levels of such a charge include that rearrangement.", "Bare: In HSE06's charge −1 and −2 the stack has rebonded well beyond the defect, and an atom over 5 Å away has moved by over 1 Å. Its energy and levels include that rearrangement.", "Bare: In HSE06's charge +2 and +1 the stack's own anions have bonded to each other (O61–O123), which takes two holes. A level that makes such a bond may be the stack's own, and the search reaches it beside only some defects.", "Bare: A level within about 1 eV of an edge of amorphous InGaZnO₄ may be that of a carrier which the glass traps by itself, beside the defect.", "With the passivant: In HSE06's charge +2 the stack's own anions have bonded to each other (O61–O123), which takes two holes. A level that makes such a bond may be the stack's own, and the search reaches it beside only some defects.", "With the passivant: A level within about 1 eV of an edge of amorphous InGaZnO₄ may be that of a carrier which the glass traps by itself, beside the defect.", "With the passivant: HSE06's charge +3 has opposed spins, and is a broken-symmetry state."], "conventions": "Edges, levels and orbitals count from each functional's own valence edge of amorphous InGaZnO₄, where that layer comes nearest to the bare defect, though a lone interstitial inside that layer counts from the edge at its own place. A built-in field makes that edge vary with depth, which moves any energy that changes the charge. A binding energy is what it takes to remove the passivant, and a reaction energy is negative where passivation gives energy off. An energy at an edge or at mid-gap has the Fermi level there in amorphous InGaZnO₄, and each defect in its lowest held charge. Atoms keep their numbers in the clean stack, added ones follow those, and z runs across the layers. Each near atom is at its periodic image nearest the defect, so a bond may cross the cell's edge. An IAO charge is an atom's charge in our DFT code's intrinsic atomic orbitals.", "band_edges_eV": {"HSE06": {"amorphous InGaZnO₄": {"valence": 0.0, "conduction": 2.62}, "amorphous SiO₂": {"valence": -0.37, "conduction": 7.1}}, "HISS": {"amorphous InGaZnO₄": {"valence": 0.0, "conduction": 3.55}, "amorphous SiO₂": {"valence": -0.49, "conduction": 8.05}}, "TASK": {"amorphous InGaZnO₄": {"valence": 0.0, "conduction": 2.47}, "amorphous SiO₂": {"valence": -0.56, "conduction": 7.93}}, "r²SCAN": {"amorphous InGaZnO₄": {"valence": 0.0, "conduction": 1.51}, "amorphous SiO₂": {"valence": -0.38, "conduction": 5.99}}}, "binding_energy_eV": {"against a free H atom": {"with both in charge +2": {"HSE06": 5.11, "HISS": 5.46}, "with both in charge +1": {"HSE06": 4.11, "HISS": 4.11, "r²SCAN": 4.62}, "with both in charge 0": {"HSE06": 4.81, "HISS": 4.91, "r²SCAN": 4.32}, "with both in charge −1": {"HSE06": 2.83, "HISS": 2.74, "r²SCAN": 3.01}, "at the valence edge": {"HSE06": 5.11, "HISS": 5.46, "r²SCAN": 4.62}, "at mid-gap": {"HSE06": 4.48, "HISS": 4.44, "r²SCAN": 4.24}, "at the conduction edge": {"HSE06": 3.16, "HISS": 2.63, "r²SCAN": 3.48}}, "against interstitial H, as found at one place 6.0 Å into the amorphous InGaZnO₄": {"at the valence edge, where HSE06 gives that the charge +1": {"HSE06": -0.41, "r²SCAN": 0.0}}}, "reaction_energy_at_mid-gap_eV": {"exchanging atoms with H₂ molecules": {"HSE06": -2.21, "HISS": -2.18, "r²SCAN": -1.9}}, "effect on the gap of amorphous InGaZnO₄": {"bare, it has a deep level in the gap; with the passivant, it has a deep level in the gap": ["HSE06", "HISS", "TASK", "r²SCAN"]}, "lowest_held_charges_as_the_Fermi_level_rises_through_that_gap": {"bare": {"HSE06": ["+2", "+1", "−1"], "HISS": ["+2", "+1", "−1", "−2"], "TASK": ["+1", "0", "−1", "−2"], "r²SCAN": ["+1", "0", "−1"]}, "passivated": {"HSE06": ["+2", "0"], "HISS": ["+2", "0", "−1"], "TASK": ["+1", "0", "−1"], "r²SCAN": ["+1", "0"]}}, "charge_transition_levels_eV": {"bare": {"+2/+1": {"HSE06": 0.22, "HISS": 0.42, "TASK": -0.15}, "+1/0, which are never the lowest together in HSE06": {"HSE06": 1.42, "HISS": 1.73, "TASK": 0.06, "r²SCAN": 0.01}, "+1/−1": {"HSE06": 1.2, "HISS": 1.52, "TASK": 0.23, "r²SCAN": 0.34}, "0/−1, which are never the lowest together in HSE06": {"HSE06": 0.98, "HISS": 1.3, "TASK": 0.39, "r²SCAN": 0.68}, "−1/−2": {"HSE06": 2.95, "HISS": 3.45, "TASK": 2.09, "r²SCAN": 1.95}}, "passivated": {"+3/+2": {"HSE06": -0.32, "HISS": -0.17, "TASK": -0.59}, "+2/+1, which are never the lowest together in HSE06": {"HSE06": 1.22, "HISS": 1.76, "TASK": -0.44, "r²SCAN": -0.15}, "+2/0": {"HSE06": 0.97, "HISS": 1.35, "TASK": -0.08, "r²SCAN": 0.08}, "+1/0, which are never the lowest together in HSE06": {"HSE06": 0.71, "HISS": 0.93, "TASK": 0.28, "r²SCAN": 0.31}, "0/−1": {"HSE06": 2.96, "HISS": 3.48, "TASK": 2.06, "r²SCAN": 1.98}}}, "agreement_of_the_functionals": {"spread_of_the_binding_energy_at_mid-gap": "0.24 eV, or 5% of HSE06's binding energy", "all_give_the_reaction_with_the_elements_one_sign": true}, "bare_at_mid-gap_in_HSE06": [{"charge": "−1", "net_spin_moment_mu_B": 1, "atoms": [{"atom": "Cu246", "bonds_angstrom": {"O61": 1.881, "O130": 1.894, "O123": 1.936, "O72": 2.286}, "bond_angles_degrees": [88.1, 91.5, 95.7, 104.7, 110.5, 150.2], "iao_charge": 1.33}, {"atom": "Ga5", "bonds_angstrom": {"O224": 1.854, "O203": 1.859, "O72": 1.861, "O221": 1.874}, "bond_angles_degrees": [97.1, 101.9, 105.0, 106.9, 116.5, 125.2], "iao_charge": 1.06, "iao_charge_in_the_clean_stack": 1.07}, {"atom": "O69", "bonds_angstrom": {"Ga7": 1.902, "Zn46": 1.981, "In40": 2.141}, "bond_angles_degrees": [91.1, 96.8, 117.7], "iao_charge": -0.94, "iao_charge_in_the_clean_stack": -0.89}, {"atom": "Ga9", "bonds_angstrom": {"O188": 1.784, "O203": 1.786, "O79": 1.841, "O202": 1.861}, "bond_angles_degrees": [92.2, 98.7, 110.3, 111.4, 113.4, 125.0], "iao_charge": 1.06, "iao_charge_in_the_clean_stack": 1.08}, {"atom": "O121", "bonds_angstrom": {"Ga4": 1.808, "Ga13": 1.885, "In27": 2.188}, "bond_angles_degrees": [100.2, 102.2, 125.1], "iao_charge": -0.78, "iao_charge_in_the_clean_stack": -0.75}, {"atom": "O221", "bonds_angstrom": {"Ga5": 1.874, "Zn53": 1.945, "Zn58": 2.011, "In27": 2.346}, "bond_angles_degrees": [86.7, 95.5, 106.5, 115.1, 122.5, 130.2], "iao_charge": -1.05, "iao_charge_in_the_clean_stack": -0.92}, {"atom": "Ga18", "bonds_angstrom": {"O83": 1.794, "O196": 1.821, "O64": 1.839, "O207": 1.901}, "bond_angles_degrees": [88.8, 101.9, 102.8, 109.1, 111.2, 138.2], "iao_charge": 1.06, "iao_charge_in_the_clean_stack": 1.05}, {"atom": "O70", "bonds_angstrom": {"Zn50": 1.939, "Zn53": 1.942, "In37": 2.016}, "bond_angles_degrees": [101.0, 123.8, 135.1], "iao_charge": -1.15, "iao_charge_in_the_clean_stack": -0.94}], "new_bonds_angstrom": {"Ga9–O202": 1.86, "Ga18–O207": 1.9, "In25–O72": 2.26, "In25–O85": 2.25, "In25–O243": 2.2, "In26–O202": 2.23, "In37–O130": 2.17, "In40–O224": 2.29, "Zn49–O61": 1.99, "Zn52–O188": 2.01, "Zn53–O70": 1.94, "Zn53–O188": 1.94, "Zn53–O221": 1.94, "Zn54–O108": 2.09, "O61–Cu246": 1.88, "O72–Cu246": 2.29, "O123–Cu246": 1.94, "O130–Cu246": 1.89}, "broken_bonds_angstrom": {"Ga5–O69": 2.68, "Ga9–O121": 3.03, "Ga9–O221": 3.37, "Ga18–O70": 3.27, "In25–O184": 2.73, "In25–O188": 4.13, "In25–O202": 4.59, "In25–O203": 3.57, "In30–O202": 3.05, "Zn49–O178": 2.59, "Zn50–O114": 2.55, "Zn53–O85": 4.63, "Zn53–O207": 4.7, "Zn53–O243": 5.81, "Zn54–O224": 3.01}, "largest_move_of_a_host_atom_angstrom": {"within 5 Å": 2.12, "beyond": 4.1}, "hirshfeld_spins": {"Cu246": 0.76}, "hyperfine_couplings_MHz": [{"atom": "Cu246", "isotope": "Cu-63", "isotropic": -91.8, "principal_values": [-606.3, 4.1, 326.9]}, {"atom": "O123", "isotope": "O-17", "isotropic": -59.1, "principal_values": [-90.4, -43.8, -43.3]}, {"atom": "In30", "isotope": "In-115", "isotropic": 52.0, "principal_values": [47.1, 47.9, 61.2]}, {"atom": "O130", "isotope": "O-17", "isotropic": -23.0, "principal_values": [-46.2, -11.5, -11.4]}], "localised_orbitals": [{"eV": 3.58, "spin": "down", "filling": 0.0, "share_on_the_near_atoms": 0.9, "largest_shares": {"Cu246": 0.65}}], "included_correction_for_periodic_images_eV": 0.03}], "passivated_in_HSE06": [{"charge": "+3", "net_spin_moment_mu_B": 0, "atoms": [{"atom": "Cu246", "bonds_angstrom": {"O61": 1.793, "O130": 1.837, "O123": 1.873, "O128": 1.903}, "bond_angles_degrees": [43.5, 90.5, 107.9, 115.2, 143.3, 158.6], "iao_charge": 1.36}, {"atom": "H247", "bonds_angstrom": {"O130": 0.984}, "iao_charge": 0.38}, {"atom": "In25", "bonds_angstrom": {"O83": 2.057, "O202": 2.078, "O188": 2.146, "O203": 2.166, "O184": 2.251}, "iao_charge": 1.25, "iao_charge_in_the_clean_stack": 1.19}, {"atom": "O123", "bonds_angstrom": {"O61": 1.36, "Cu246": 1.873}, "bond_angles_degrees": [65.2], "iao_charge": -0.31, "iao_charge_in_the_clean_stack": -0.85}, {"atom": "In30", "bonds_angstrom": {"O107": 1.936, "O127": 2.025, "O202": 2.237, "O176": 2.305}, "bond_angles_degrees": [71.1, 88.0, 94.3, 111.7, 131.1, 140.9], "iao_charge": 1.36, "iao_charge_in_the_clean_stack": 1.3}, {"atom": "In32", "bonds_angstrom": {"O205": 2.012, "O79": 2.057, "O220": 2.177, "O237": 2.211}, "bond_angles_degrees": [79.6, 86.4, 101.6, 104.2, 104.3, 169.7], "iao_charge": 1.25, "iao_charge_in_the_clean_stack": 1.24}, {"atom": "O128", "bonds_angstrom": {"Cu246": 1.903, "Ga16": 1.919, "In37": 2.142}, "bond_angles_degrees": [96.1, 111.6, 115.3], "iao_charge": -0.86, "iao_charge_in_the_clean_stack": -0.82}, {"atom": "Zn54", "bonds_angstrom": {"O62": 1.926, "O205": 2.054, "O224": 2.059, "O108": 2.084}, "bond_angles_degrees": [84.7, 101.4, 109.4, 116.7, 117.2, 125.2], "iao_charge": 1.51, "iao_charge_in_the_clean_stack": 1.52}], "new_bonds_angstrom": {"In26–O234": 2.49, "Zn54–O108": 2.08, "O61–O123": 1.36, "O61–Cu246": 1.79, "O123–Cu246": 1.87, "O128–Cu246": 1.9, "O130–Cu246": 1.84, "O130–H247": 0.98}, "broken_bonds_angstrom": {"In25–O123": 2.99, "In30–O123": 3.68, "In32–O128": 2.79, "Zn54–O61": 3.36, "Zn56–O130": 3.26, "Zn60–O62": 2.69}, "largest_move_of_a_host_atom_angstrom": {"within 5 Å": 1.23, "beyond": 1.04}, "hirshfeld_spins": {"Cu246": 0.24, "O123": -0.22, "O61": -0.1, "O128": 0.04}, "localised_orbitals": [{"eV": 1.3, "spin": "up", "filling": 0.0, "share_on_the_near_atoms": 0.95, "largest_shares": {"O123": 0.32, "Cu246": 0.28, "O61": 0.21, "O128": 0.06}}, {"eV": 1.76, "spin": "down", "filling": 0.0, "share_on_the_near_atoms": 0.96, "largest_shares": {"Cu246": 0.51, "O123": 0.12, "O61": 0.12, "O128": 0.1}}], "included_correction_for_periodic_images_eV": 0.5}, {"charge": "+2", "net_spin_moment_mu_B": 1, "atoms": [{"atom": "Cu246", "bonds_angstrom": {"O130": 1.853, "O61": 1.866, "O72": 1.919}, "bond_angles_degrees": [99.9, 102.1, 153.5], "iao_charge": 1.33}, {"atom": "H247", "bonds_angstrom": {"O130": 0.985}, "iao_charge": 0.38}, {"atom": "Zn54", "bonds_angstrom": {"O62": 1.967, "O205": 2.021, "O224": 2.06, "O108": 2.109}, "bond_angles_degrees": [84.2, 103.9, 107.6, 115.6, 117.3, 127.9], "iao_charge": 1.51, "iao_charge_in_the_clean_stack": 1.52}, {"atom": "O61", "bonds_angstrom": {"O123": 1.458, "Cu246": 1.866, "Ga11": 1.956}, "bond_angles_degrees": [93.2, 121.2, 127.4], "iao_charge": -0.51, "iao_charge_in_the_clean_stack": -0.92}, {"atom": "Zn56", "bonds_angstrom": {"O63": 1.92, "O67": 1.962, "O194": 2.008, "O105": 2.085}, "bond_angles_degrees": [74.9, 79.8, 99.0, 105.9, 153.2, 177.2], "iao_charge": 1.54, "iao_charge_in_the_clean_stack": 1.55}, {"atom": "O130", "bonds_angstrom": {"H247": 0.985, "Cu246": 1.853, "In36": 2.333, "In37": 2.397}, "bond_angles_degrees": [94.4, 100.1, 102.5, 114.2, 116.1, 125.0], "iao_charge": -0.83, "iao_charge_in_the_clean_stack": -0.93}], "new_bonds_angstrom": {"Zn52–O188": 2.26, "Zn54–O108": 2.11, "O61–O123": 1.46, "O61–Cu246": 1.87, "O72–Cu246": 1.92, "O130–Cu246": 1.85, "O130–H247": 0.99}, "broken_bonds_angstrom": {"Zn54–O61": 3.65, "Zn56–O130": 3.41}, "largest_move_of_a_host_atom_angstrom": {"within 5 Å": 1.05, "beyond": 0.54}, "hirshfeld_spins": {"Cu246": 0.75}, "hyperfine_couplings_MHz": [{"atom": "Cu246", "isotope": "Cu-63", "isotropic": -119.0, "principal_values": [-634.4, -17.2, 294.5]}, {"atom": "O72", "isotope": "O-17", "isotropic": -54.3, "principal_values": [-84.7, -39.2, -39.1]}, {"atom": "O61", "isotope": "O-17", "isotropic": -26.9, "principal_values": [-48.1, -16.9, -15.7]}, {"atom": "O130", "isotope": "O-17", "isotropic": -15.6, "principal_values": [-40.1, -3.5, -3.3]}], "localised_orbitals": [{"eV": 2.3, "spin": "down", "filling": 0.0, "share_on_the_near_atoms": 0.94, "largest_shares": {"Cu246": 0.7}}], "included_correction_for_periodic_images_eV": 0.17}, {"charge": "+1", "net_spin_moment_mu_B": 2, "atoms": [{"atom": "Cu246", "bonds_angstrom": {"O123": 1.798, "O130": 1.804, "O61": 1.892, "O72": 1.913}, "bond_angles_degrees": [101.4, 102.3, 104.6, 110.6, 116.1, 122.1], "iao_charge": 1.53}, {"atom": "H247", "bonds_angstrom": {"O61": 0.992}, "iao_charge": 0.38}, {"atom": "O130", "bonds_angstrom": {"Cu246": 1.804, "Zn56": 2.027, "In36": 2.218}, "bond_angles_degrees": [93.3, 107.1, 119.3], "iao_charge": -0.94, "iao_charge_in_the_clean_stack": -0.93}, {"atom": "Zn54", "bonds_angstrom": {"O62": 1.965, "O205": 2.022, "O224": 2.099, "O108": 2.112}, "bond_angles_degrees": [81.5, 102.2, 107.1, 115.0, 117.3, 133.4], "iao_charge": 1.51, "iao_charge_in_the_clean_stack": 1.52}, {"atom": "O61", "bonds_angstrom": {"H247": 0.992, "Ga11": 1.853, "Cu246": 1.892}, "bond_angles_degrees": [104.9, 110.1, 140.0], "iao_charge": -0.85, "iao_charge_in_the_clean_stack": -0.92}], "new_bonds_angstrom": {"Zn54–O108": 2.11, "O61–Cu246": 1.89, "O61–H247": 0.99, "O72–Cu246": 1.91, "O123–Cu246": 1.8, "O130–Cu246": 1.8}, "broken_bonds_angstrom": {"Zn54–O61": 3.2}, "largest_move_of_a_host_atom_angstrom": {"within 5 Å": 0.67, "beyond": 0.11}, "hirshfeld_spins": {"Cu246": 1.04, "O130": 0.38, "O123": 0.29}, "hyperfine_couplings_MHz": [{"atom": "Cu246", "isotope": "Cu-63", "isotropic": -251.0, "principal_values": [-381.2, -354.2, -17.7]}, {"atom": "O130", "isotope": "O-17", "isotropic": -19.8, "principal_values": [-68.8, -4.8, 14.3]}, {"atom": "O123", "isotope": "O-17", "isotropic": -26.3, "principal_values": [-57.0, -21.9, 0.1]}, {"atom": "O61", "isotope": "O-17", "isotropic": -24.2, "principal_values": [-40.7, -16.5, -15.4]}], "localised_orbitals": [{"eV": 1.69, "spin": "down", "filling": 0.0, "share_on_the_near_atoms": 0.92, "largest_shares": {"Cu246": 0.46, "O130": 0.23, "O123": 0.15}}, {"eV": 2.12, "spin": "down", "filling": 0.0, "share_on_the_near_atoms": 0.94, "largest_shares": {"Cu246": 0.55, "O123": 0.12, "O130": 0.11}}], "included_correction_for_periodic_images_eV": 0.04}, {"charge": "0", "net_spin_moment_mu_B": 1, "atoms": [{"atom": "Cu246", "bonds_angstrom": {"O123": 1.853, "O130": 1.889, "O61": 1.95, "O72": 2.095}, "bond_angles_degrees": [99.8, 100.5, 101.6, 101.6, 101.8, 145.2], "iao_charge": 1.33}, {"atom": "H247", "bonds_angstrom": {"O61": 0.983}, "iao_charge": 0.37}, {"atom": "Zn54", "bonds_angstrom": {"O62": 1.972, "O205": 2.017, "O224": 2.101, "O108": 2.132}, "bond_angles_degrees": [80.9, 102.2, 107.2, 113.1, 117.3, 135.1], "iao_charge": 1.51, "iao_charge_in_the_clean_stack": 1.52}, {"atom": "O61", "bonds_angstrom": {"H247": 0.983, "Ga11": 1.845, "Cu246": 1.95}, "bond_angles_degrees": [103.9, 108.0, 134.6], "iao_charge": -0.85, "iao_charge_in_the_clean_stack": -0.92}], "new_bonds_angstrom": {"Zn54–O108": 2.13, "O61–Cu246": 1.95, "O61–H247": 0.98, "O72–Cu246": 2.1, "O123–Cu246": 1.85, "O130–Cu246": 1.89}, "broken_bonds_angstrom": {"Zn54–O61": 3.12}, "largest_move_of_a_host_atom_angstrom": {"within 5 Å": 0.62, "beyond": 0.13}, "hirshfeld_spins": {"Cu246": 0.77}, "hyperfine_couplings_MHz": [{"atom": "Cu246", "isotope": "Cu-63", "isotropic": -14.8, "principal_values": [-458.6, -98.2, 512.5]}, {"atom": "O61", "isotope": "O-17", "isotropic": -46.7, "principal_values": [-66.2, -37.1, -36.8]}, {"atom": "O123", "isotope": "O-17", "isotropic": -24.2, "principal_values": [-47.8, -12.5, -12.1]}, {"atom": "O130", "isotope": "O-17", "isotropic": -21.4, "principal_values": [-45.0, -9.9, -9.3]}], "localised_orbitals": [{"eV": 4.04, "spin": "down", "filling": 0.0, "share_on_the_near_atoms": 0.69, "largest_shares": {"Cu246": 0.5}}], "included_correction_for_periodic_images_eV": 0.0, "near_atoms_angstrom": {"O61": [-0.93, -0.11, -0.15], "H247": [-0.75, 0.74, -0.62], "Cu246": [0.75, -0.74, 0.62], "O130": [1.75, 0.86, 0.64], "O72": [1.6, -1.75, -1.01], "Ga11": [-2.65, 0.09, 0.48], "O123": [0.11, -2.15, 1.64], "O128": [-0.55, 2.34, -1.34], "Zn56": [1.15, 1.34, 2.54], "In37": [1.02, 2.99, -0.07], "O65": [-2.71, 1.87, 1.13], "O205": [-3.02, 0.99, -1.47], "Zn54": [-2.16, 0.02, -3.02], "O224": [-0.93, -1.67, -3.21], "Ga16": [0.1, 2.16, -3.08], "O243": [2.75, -1.11, 2.64], "In36": [3.75, 0.31, 1.37], "In25": [0.29, -4.04, 0.83], "In32": [-2.65, 2.99, -1.29], "O62": [-1.21, 1.36, -4.1], "Zn53": [3.13, -2.79, 1.62], "O108": [-4.21, -0.2, -3.57]}}, {"charge": "−1", "net_spin_moment_mu_B": 0, "atoms": [{"atom": "Cu246", "bonds_angstrom": {"O123": 1.866, "O61": 1.874}, "bond_angles_degrees": [150.5], "iao_charge": 0.75}, {"atom": "H247", "bonds_angstrom": {"O130": 0.97}, "iao_charge": 0.38}, {"atom": "In30", "bonds_angstrom": {"O107": 1.989, "O127": 2.025, "O123": 2.066, "O176": 2.195}, "bond_angles_degrees": [97.8, 101.5, 103.9, 111.9, 117.8, 121.5], "iao_charge": 1.27, "iao_charge_in_the_clean_stack": 1.3}, {"atom": "O202", "bonds_angstrom": {"Si157": 1.642, "In25": 2.151, "In26": 2.385}, "bond_angles_degrees": [90.4, 115.6, 145.0], "iao_charge": -0.9, "iao_charge_in_the_clean_stack": -0.91}, {"atom": "Zn49", "bonds_angstrom": {"O203": 1.979, "O61": 1.986, "O226": 2.036, "O100": 2.043}, "bond_angles_degrees": [81.0, 92.6, 114.3, 114.7, 121.1, 134.1], "iao_charge": 1.52, "iao_charge_in_the_clean_stack": 1.52}, {"atom": "O178", "bonds_angstrom": {"Ga11": 1.847, "Zn41": 1.93, "In24": 2.075}, "bond_angles_degrees": [102.9, 124.8, 131.3], "iao_charge": -1.0, "iao_charge_in_the_clean_stack": -1.03}, {"atom": "Zn50", "bonds_angstrom": {"O70": 1.923, "O209": 2.009, "O78": 2.046, "O220": 2.088}, "bond_angles_degrees": [80.4, 83.9, 105.4, 118.5, 131.3, 145.7], "iao_charge": 1.52, "iao_charge_in_the_clean_stack": 1.53}, {"atom": "O114", "bonds_angstrom": {"Ga17": 1.93, "In24": 2.092, "In31": 2.101}, "bond_angles_degrees": [97.0, 99.5, 140.7], "iao_charge": -0.89, "iao_charge_in_the_clean_stack": -0.94}], "new_bonds_angstrom": {"In26–O202": 2.39, "In37–O130": 2.33, "In40–O224": 2.34, "Zn49–O61": 1.99, "Zn54–O108": 2.09, "O61–Cu246": 1.87, "O123–Cu246": 1.87, "O130–H247": 0.97}, "broken_bonds_angstrom": {"In30–O202": 2.92, "Zn49–O178": 2.83, "Zn50–O114": 2.74, "Zn54–O224": 2.94, "Zn56–O105": 2.71}, "largest_move_of_a_host_atom_angstrom": {"within 5 Å": 0.8, "beyond": 0.42}, "localised_orbitals": [{"eV": 0.56, "spin": "both", "filling": 1.0, "share_on_the_near_atoms": 0.94, "largest_shares": {"Cu246": 0.81}}, {"eV": 0.8, "spin": "both", "filling": 1.0, "share_on_the_near_atoms": 0.93, "largest_shares": {"Cu246": 0.72}}, {"eV": 1.13, "spin": "both", "filling": 1.0, "share_on_the_near_atoms": 0.93, "largest_shares": {"Cu246": 0.68, "O123": 0.12}}, {"eV": 1.58, "spin": "both", "filling": 1.0, "share_on_the_near_atoms": 0.94, "largest_shares": {"Cu246": 0.7}}], "included_correction_for_periodic_images_eV": 0.04}], "hydrogen's_vibrations_in_r²SCAN": {"charge": "0", "stretches_with_only_that_bond's_atoms_moving_per_cm": [{"bond": "O61–H247", "length_angstrom": 0.988, "with_H": {"harmonic": 3260, "anharmonic_fundamental": 2921}, "with_D": {"harmonic": 2373, "anharmonic_fundamental": 2197}}], "harmonic_modes_of_its_H_with_all_other_atoms_held_per_cm": [877, 1166, 3156], "their_zero_point_energy_eV": {"H": 0.322, "D": 0.228}}, "higher_forms_with_the_passivant": {"charge +2": {"r²SCAN": [{"eV_higher": 0.2, "net_spin_moment_mu_B": 1, "new_bonds_angstrom": {"Zn52–O188": 2.2, "Zn54–O108": 2.1, "O61–O123": 1.49, "O61–Cu246": 1.88, "O72–Cu246": 1.93, "O130–Cu246": 1.82, "O214–H247": 1.03}, "broken_bonds_angstrom": {"Zn54–O61": 3.62, "Zn56–O130": 3.36}}, {"eV_higher": 0.64, "net_spin_moment_mu_B": 1, "new_bonds_angstrom": {"Zn54–O108": 2.11, "O61–O123": 1.49, "O61–Cu246": 1.91, "O72–Cu246": 1.88, "O128–H247": 0.99, "O130–Cu246": 1.79}, "broken_bonds_angstrom": {"In24–O205": 2.92, "Zn54–O61": 3.69}}, {"eV_higher": 1.04, "net_spin_moment_mu_B": 1, "new_bonds_angstrom": {"In28–O212": 2.32, "Zn52–O188": 2.26, "Zn54–O108": 2.12, "O61–O123": 1.5, "O61–Cu246": 1.91, "O72–Cu246": 1.9, "O130–Cu246": 1.81, "O243–H247": 0.98}, "broken_bonds_angstrom": {"In28–O223": 2.81, "Zn53–O243": 2.44, "Zn54–O61": 3.66, "Zn56–O105": 2.58}}]}, "charge +1": {"HSE06": [{"eV_higher": 0.21, "net_spin_moment_mu_B": 2, "new_bonds_angstrom": {"Zn54–O108": 2.18, "O61–Cu246": 1.74, "O72–Cu246": 1.92, "O123–Cu246": 1.98, "O123–H247": 0.98, "O130–Cu246": 1.83}, "broken_bonds_angstrom": {"Zn54–O61": 2.89}}], "r²SCAN": [{"eV_higher": 0.09, "net_spin_moment_mu_B": 2, "new_bonds_angstrom": {"Zn49–O61": 2.08, "Zn54–O108": 2.24, "O61–Cu246": 1.85, "O72–Cu246": 1.91, "O123–Cu246": 1.96, "O123–H247": 0.99, "O130–Cu246": 1.86}, "broken_bonds_angstrom": {"Zn54–O61": 2.74}}, {"eV_higher": 0.1, "net_spin_moment_mu_B": 0, "new_bonds_angstrom": {"Zn54–O108": 2.13, "O61–Cu246": 1.9, "O61–H247": 1.0, "O72–Cu246": 2.05, "O123–Cu246": 1.78, "O130–Cu246": 1.8}, "broken_bonds_angstrom": {"Zn54–O61": 3.26}}, {"eV_higher": 0.18, "net_spin_moment_mu_B": 2, "new_bonds_angstrom": {"Zn49–O61": 2.18, "Zn54–O108": 2.22, "O61–Cu246": 1.86, "O72–Cu246": 1.92, "O123–Cu246": 1.86, "O130–Cu246": 1.98, "O130–H247": 0.98}, "broken_bonds_angstrom": {"Zn54–O61": 2.74, "Zn56–O130": 3.06}}, {"eV_higher": 0.27, "net_spin_moment_mu_B": 0, "new_bonds_angstrom": {"Zn54–O108": 2.13, "O61–Cu246": 1.82, "O72–Cu246": 2.17, "O123–Cu246": 1.78, "O128–H247": 1.05, "O130–Cu246": 1.82}, "broken_bonds_angstrom": {"Zn54–O61": 3.17}}, {"eV_higher": 0.34, "net_spin_moment_mu_B": 0, "new_bonds_angstrom": {"Zn54–O108": 2.19, "O61–Cu246": 1.78, "O72–Cu246": 2.24, "O123–Cu246": 1.75, "O130–Cu246": 1.91, "O130–H247": 0.98}, "broken_bonds_angstrom": {"Zn54–O61": 3.12, "Zn56–O130": 3.01}}, {"eV_higher": 0.43, "net_spin_moment_mu_B": 2, "new_bonds_angstrom": {"Ga9–O231": 2.18, "In26–O234": 2.49, "Zn49–O202": 2.06, "Zn54–O108": 2.08, "O61–Cu246": 2.03, "O61–H247": 0.98, "O72–Cu246": 1.91, "O123–Cu246": 1.85, "O130–Cu246": 1.82}, "broken_bonds_angstrom": {"Ga13–O74": 2.58, "Ga20–O242": 2.69, "Zn44–O89": 2.68, "Zn49–O100": 3.1, "Zn49–O178": 2.93, "Zn54–O61": 3.22}}, {"eV_higher": 0.69, "net_spin_moment_mu_B": 0, "new_bonds_angstrom": {"Zn49–O61": 2.05, "Zn54–O108": 2.2, "O61–H247": 0.99, "O72–Cu246": 1.87, "O123–Cu246": 1.81, "O130–Cu246": 1.78}, "broken_bonds_angstrom": {"Zn49–O178": 2.55, "Zn54–O61": 2.91}}, {"eV_higher": 0.79, "net_spin_moment_mu_B": 2, "new_bonds_angstrom": {"In26–O234": 2.45, "Zn49–O61": 2.06, "Zn49–O202": 2.2, "Zn54–O108": 2.23, "O61–Cu246": 1.82, "O72–H247": 0.97, "O123–Cu246": 1.79, "O130–Cu246": 1.83}, "broken_bonds_angstrom": {"Zn49–O100": 2.98, "Zn49–O178": 2.8, "Zn54–O61": 2.97}}, {"eV_higher": 1.22, "net_spin_moment_mu_B": 0, "new_bonds_angstrom": {"Zn52–O188": 2.22, "Zn54–O108": 2.13, "O61–O123": 1.51, "O61–Cu246": 1.85, "O72–Cu246": 2.22, "O130–Cu246": 1.86, "O130–H247": 0.99}, "broken_bonds_angstrom": {"Zn54–O61": 3.71, "Zn56–O130": 3.06}}]}, "charge 0": {"r²SCAN": [{"eV_higher": 0.12, "net_spin_moment_mu_B": 1, "new_bonds_angstrom": {"Ga9–O202": 1.85, "Ga18–O207": 1.91, "Ga19–O69": 2.29, "In25–O72": 2.21, "In25–O85": 2.16, "In25–O243": 2.21, "In30–O184": 2.19, "In37–O130": 2.19, "In40–O224": 2.31, "Zn49–O61": 1.95, "Zn52–O188": 2.01, "Zn53–O70": 1.94, "Zn53–O188": 1.96, "Zn53–O221": 1.93, "Zn54–O108": 1.98, "O61–Cu246": 1.83, "O123–Cu246": 1.93, "O130–Cu246": 1.9, "O176–H247": 1.0}, "broken_bonds_angstrom": {"Ga4–O79": 2.56, "Ga5–O69": 2.69, "Ga9–O121": 3.19, "Ga9–O221": 3.43, "Ga18–O70": 3.07, "In25–O184": 3.24, "In25–O188": 4.34, "In25–O202": 4.18, "In25–O203": 3.62, "In30–O176": 3.27, "Zn49–O178": 2.75, "Zn50–O114": 2.56, "Zn53–O85": 4.75, "Zn53–O207": 4.68, "Zn53–O243": 5.89, "Zn54–O61": 2.82, "Zn54–O224": 3.13}}, {"eV_higher": 0.16, "net_spin_moment_mu_B": 1, "new_bonds_angstrom": {"Ga9–O202": 1.83, "Ga19–O69": 2.21, "In25–O72": 2.49, "In25–O85": 2.15, "In25–O207": 2.28, "In25–O243": 2.19, "In30–O184": 2.19, "In37–O130": 2.16, "In40–O224": 2.3, "Zn49–O61": 2.06, "Zn52–O188": 2.12, "Zn53–O70": 2.16, "Zn53–O188": 1.95, "Zn53–O221": 1.91, "Zn54–O108": 2.18, "O61–Cu246": 1.87, "O72–Cu246": 1.95, "O123–H247": 0.96, "O130–Cu246": 1.87}, "broken_bonds_angstrom": {"Ga5–O69": 2.79, "Ga9–O121": 3.18, "Ga9–O221": 3.59, "In25–O184": 3.19, "In25–O188": 4.29, "In25–O202": 4.31, "In25–O203": 3.86, "In30–O176": 3.2, "Zn53–O85": 5.01, "Zn53–O207": 4.89, "Zn53–O243": 6.23, "Zn54–O224": 2.83}}, {"eV_higher": 0.24, "net_spin_moment_mu_B": 1, "new_bonds_angstrom": {"Ga9–O202": 1.87, "Ga18–O207": 1.92, "In25–O72": 2.32, "In25–O85": 2.29, "In25–O243": 2.17, "In26–O202": 2.34, "In37–O130": 2.19, "In40–O224": 2.4, "Zn49–O61": 1.98, "Zn52–O188": 2.01, "Zn53–O70": 1.95, "Zn53–O188": 1.94, "Zn53–O221": 1.95, "Zn54–O108": 2.09, "O61–Cu246": 1.87, "O72–Cu246": 2.31, "O123–Cu246": 1.98, "O130–Cu246": 1.87, "O203–H247": 1.01}, "broken_bonds_angstrom": {"Ga9–O121": 2.89, "Ga9–O221": 3.32, "Ga18–O70": 3.2, "In25–O188": 4.09, "In25–O202": 4.46, "In25–O203": 3.56, "In30–O202": 2.94, "In37–O188": 2.51, "Zn50–O114": 2.5, "Zn53–O85": 4.65, "Zn53–O207": 4.7, "Zn53–O243": 5.85, "Zn54–O224": 2.91}}, {"eV_higher": 0.3, "net_spin_moment_mu_B": 1, "new_bonds_angstrom": {"In26–O202": 2.39, "In40–O224": 2.4, "Zn49–O61": 1.98, "Zn54–O108": 1.98, "O61–Cu246": 1.83, "O72–Cu246": 1.91, "O123–Cu246": 1.86, "O130–H247": 0.97}, "broken_bonds_angstrom": {"In30–O202": 2.87, "Zn49–O178": 2.83, "Zn50–O114": 2.71, "Zn54–O61": 2.82, "Zn54–O224": 3.03, "Zn56–O105": 2.54}}, {"eV_higher": 0.57, "net_spin_moment_mu_B": 1, "new_bonds_angstrom": {"Ga9–O202": 1.87, "Ga16–O68": 2.03, "Ga18–O207": 1.91, "In25–O72": 2.32, "In25–O85": 2.3, "In25–O243": 2.2, "In26–O202": 2.25, "In37–O130": 2.14, "In37–O214": 2.42, "In40–O224": 2.25, "Zn49–O61": 2.01, "Zn52–O188": 1.98, "Zn53–O70": 1.96, "Zn53–O188": 1.92, "Zn53–O221": 1.96, "Zn54–O108": 1.94, "O61–Cu246": 1.84, "O72–Cu246": 2.28, "O123–Cu246": 1.9, "O128–H247": 0.98, "O130–Cu246": 1.9}, "broken_bonds_angstrom": {"Ga5–O69": 2.66, "Ga9–O121": 2.98, "Ga9–O221": 3.31, "Ga18–O70": 3.33, "Ga20–O242": 2.63, "In25–O188": 4.12, "In25–O202": 4.5, "In25–O203": 3.64, "In30–O202": 3.01, "In37–O188": 2.7, "Zn49–O178": 2.51, "Zn53–O85": 4.64, "Zn53–O207": 4.7, "Zn53–O243": 5.84, "Zn54–O61": 2.98, "Zn54–O224": 3.21}}]}, "charge −1": {"HSE06": [{"eV_higher": 0.14, "net_spin_moment_mu_B": 0, "new_bonds_angstrom": {"In26–O202": 2.45, "In37–O130": 2.21, "Zn49–O61": 1.99, "Zn54–O108": 2.16, "O61–H247": 1.0, "O72–Cu246": 2.26, "O123–Cu246": 1.92, "O130–Cu246": 1.87}, "broken_bonds_angstrom": {"In30–O202": 2.96, "Zn49–O178": 2.67, "Zn54–O61": 2.86, "Zn56–O105": 2.59}}], "r²SCAN": [{"eV_higher": 0.09, "net_spin_moment_mu_B": 0, "new_bonds_angstrom": {"In37–O130": 2.15, "Zn49–O61": 2.0, "Zn52–O188": 2.28, "Zn54–O108": 2.2, "Zn56–Cu246": 2.45, "O61–H247": 1.0, "O72–Cu246": 2.3, "O123–Cu246": 1.86, "O130–Cu246": 1.83}, "broken_bonds_angstrom": {"Zn49–O178": 2.51, "Zn54–O61": 2.81}}, {"eV_higher": 0.34, "net_spin_moment_mu_B": 0, "new_bonds_angstrom": {"Zn54–O108": 2.15, "O61–Cu246": 2.13, "O61–H247": 0.98, "O72–Cu246": 2.23, "O123–Cu246": 1.88, "O130–Cu246": 1.9}, "broken_bonds_angstrom": {"Zn54–O61": 2.94}}]}}, "charges_tried_and_not_held_with_the_passivant": {"r²SCAN": {"+4": "a hole lay in the stack's own filled states, wholly or in part"}}, "run_times": ["r²SCAN relaxation in our DFT code, 152 runs (245 to 246 atoms): 71 to 4,919 s each on 16 vCPUs (AMD EPYC, AMD EPYC 9755, Intel Xeon, Intel Xeon 6975P-C).", "search of the defect's forms with the learned potential PET-MAD, 6 runs (245 to 246 atoms): 161 to 596 s each on 16 vCPUs (AMD EPYC, Intel Xeon).", "r²SCAN single point with a search for lower states in our DFT code, 14 runs (245 to 246 atoms): 120 to 725 s each on 16 vCPUs (AMD EPYC, Intel Xeon).", "r²SCAN rough single points on the proposed forms in our DFT code, 15 runs (245 to 246 atoms): 73 to 336 s each on 16 vCPUs (AMD EPYC, AMD EPYC 9755, Intel Xeon, Intel Xeon 6975P-C, Intel Xeon Platinum 8259CL).", "relaxations with a learned potential, and not DFT, 19 runs (245 to 246 atoms): 6 to 20 s each on one shared H100.", "HSE06 relaxation in our DFT code, 6 runs (245 to 246 atoms): 16 to 69 s each on one H200.", "HSE06 single point with a search for lower states in our DFT code, 2 runs (245 to 246 atoms): 36 to 39 s each on one H200.", "HSE06 relaxation in our DFT code, 16 runs (245 to 246 atoms): 567 to 3,507 s each on 16 vCPUs (AMD EPYC, AMD EPYC 9755, Intel Xeon, Intel Xeon 6975P-C).", "HSE06 single point with a search for lower states in our DFT code, 5 runs (245 atoms): 695 to 2,735 s each on 32 vCPUs (AMD EPYC).", "HSE06 single point with a search for lower states in our DFT code, 6 runs (246 atoms): 37 to 107 s each on one H100.", "HISS single point with a search for lower states in our DFT code, 5 runs (245 atoms): 817 to 2,788 s each on 32 vCPUs (AMD EPYC).", "HISS single point with a search for lower states in our DFT code (245 atoms): 61 s on one H200.", "TASK single point with a search for lower states in our DFT code, 6 runs (245 atoms): 119 to 1,035 s each on 16 vCPUs (AMD EPYC, Intel Xeon, Intel Xeon 6975P-C).", "HISS single point with a search for lower states in our DFT code, 5 runs (246 atoms): 60 to 149 s each on one H100.", "TASK single point with a search for lower states in our DFT code, 5 runs (246 atoms): 16 to 30 s each on one H100.", "r²SCAN relaxation in our DFT code (245 atoms): 14 s on one H100.", "r²SCAN displacements of hydrogen in our DFT code (246 atoms): 2,716 s on 16 vCPUs (Intel Xeon Platinum 8488C).", "HSE06 relaxation in our DFT code (246 atoms): 61 s on one H100."]}